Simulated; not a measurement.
{"formula": "Cs2AgScF6", "space_group": "Fm-3m", "property": "refractive index and optical absorption", "method": {"name": "r²SCAN by independent particles, moved to HSE06's gap, without excitons, local fields, phonons or spin–orbit coupling", "program": "dft", "known_error": "In our tests on 54 crystals with direct gaps over 1.2 eV, it missed the refractive index measured below the gap by 3% on average, while Abbe numbers were about a quarter too high, and absorption near the edge was often only half the measured."}, "notes": ["The onsets rest on HSE06's gap, which is too narrow in such halides, and leave out excitons, which lower a real edge and so take back part of that error. In our tests on five, that gap lay from 1.5 eV under the measured edge of absorption to 0.3 above it.", "The remaining notes are on the crystal's structure and ground state.", "r²SCAN puts Cu's and Ag's filled d levels too high, so such a compound's gap is typically 1 to 2 eV too narrow, and can close."], "caution": "Some of these results are doubtful; see the notes after them.", "values": {"refractive_index_at_long_wavelengths": 1.57, "electronic_permittivity": 2.45, "refractive_index_at_589_nm": 1.58, "abbe_number": 73, "onset_of_direct_absorption_at_1_per_μm_eV": 6.36, "onset_above_band_gap_eV": 0.64, "onset_of_direct_absorption_at_10_per_μm_eV": 7.69, "direct_absorption_at_589_nm_per_μm": 0, "efficiency_of_an_ideal_solar_cell_0.5_μm_thick_by_direct_absorption_percent": 0.0}, "structure": {"cell": {"a": 8.973}, "sites": [["Cs", "8c", 0.25, 0.25, 0.25], ["Ag", "4a", 0, 0, 0], ["Sc", "4b", 0.5, 0.5, 0.5], ["F", "24e", 0.2745, 0, 0]], "relaxed_in": "r²SCAN", "starting_structure": "a calculated one from the Materials Project"}, "ground_state": {"method": "r²SCAN", "program": "dft", "energy_above_hull_meV_per_atom": 0, "magnetic_order": "none"}, "notes_on_the_results": {"notes": ["Every transition is moved up by 1.48 eV, which makes the least direct gap 5.96 eV, as in HSE06. The band gap in HSE06 is 5.72 eV, and without phonons nothing is absorbed between the two.", "The transition across r²SCAN's least direct gap, at Γ, is forbidden or nearly so: its Kane energy 2|p|²/m is under 0.01 eV. The first transition at that point whose mean Kane energy is 1 eV or more lies 2.35 eV higher.", "Direct absorption that is under 1 per μm, but can still matter in a thick piece, begins at the least direct gap of 5.96 eV.", "Up to 13 eV, the mean ε₂, smoothed by 0.1 eV, has 5 peaks, of which the lowest in energy and the most prominent are 0.22 at 6.5 eV, 0.76 at 7.7 eV, 4.6 at 9.9 eV and 3.1 at 12.6 eV.", "Spin–orbit coupling, which is left out, narrows the band gap by 0.07 eV, and may move the onsets by as much."]}, "run_times": {"this_property": ["HSE06 single point with band energies (10 atoms, 3×3×3 k-mesh, bands at 4 k-points): 13 s on 16 vCPUs (AMD EPYC).", "r²SCAN single point with independent-particle optics (10 atoms, 5×5×5 k-mesh, 87 bands, k·p interpolation between the k-points): 23 s on 4 vCPUs (AMD EPYC).", "r²SCAN single point with independent-particle optics (10 atoms, 5×5×5 k-mesh, 1 k-point for the optics, 25 empty bands): 7 s on 4 vCPUs (AMD EPYC).", "Together these used 5.5 vCPU-minutes."]}}